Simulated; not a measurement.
{"formula": "Cs2CdGe", "space_group": "Cmcm", "property": "relaxed structure and formation energy", "method": {"name": "r²SCAN", "program": "dft", "known_error": "On alloys and other crystals with few anions or none in our tests, it missed measured formation enthalpies by 0.05 eV per atom and volumes by 1.5% on average. Its competing phases and elements may have used any of our builds. Put on one zero, their energies agreed within 0.13 meV per atom in nine of ten, but about one magnetic run in fifty ended in another state."}, "notes": ["A learned potential took the relaxation's first steps, and DFT finished it. No distortion of lower symmetry was looked for, except any that an order of spins or orbitals brings, so the crystal may be unstable against one.", "The hull is built from a list of measured and predicted phases of these elements, in the same method. Most of those were relaxed by a learned potential and then loosely by DFT, which in a few left the potential's cell as it was.", "The formation energy is relative to bcc Cs, hcp Cd and diamond Ge.", "Our list of phases has no other structure of this formula, so none was compared."], "caution": "Some of these results are doubtful; see the notes after them.", "values": {"formation_energy_eV_per_atom": -0.206, "energy_above_hull_meV_per_atom": 0, "cohesive_energy_eV_per_atom": 1.78, "band_gap_eV": 0.39, "gap_is_direct": true, "least_direct_gap_eV": 0.39, "density_g_per_cm3": 4.5, "volume_Å3_per_atom": 41.62, "magnetic_order": "none", "dimensions_of_bonding": 3, "is_polar": false, "nearest_neighbours_Å": {"Cd–Ge": 2.6, "Cs–Cs": 3.93}, "neighbours": {"Cs": "7 Cs at 3.93 to 4.62 Å, 4 Ge (1 at 3.95, 1 at 3.96 and 2 at 4.05 Å) and 4 Cd (2 at 3.97 and 2 at 4.41 Å)", "Cd": "2 Ge at 2.60 Å (180° apart), 2 Cd at 3.38 Å and 8 Cs (4 at 3.97 and 4 at 4.41 Å)", "Ge": "2 Cd at 2.60 Å (81° apart) and 8 Cs (2 at 3.95, 2 at 3.96 and 4 at 4.05 Å)"}, "lowest_mixture_of_other_formulas": [{"formula": "CsGe", "space_group": "P-43n", "share_of_atoms": 0.5, "formation_energy_eV_per_atom": -0.318, "structure_is_from": "the Materials Project"}, {"formula": "Cs2Cd3", "space_group": "P-3m1", "share_of_atoms": 0.417, "formation_energy_eV_per_atom": -0.082, "structure_is_from": "Alexandria"}, {"formula": "Cs", "share_of_atoms": 0.083}], "energy_above_that_mixture_meV_per_atom": -13}, "structure": {"cell": {"a": 11.705, "b": 8.411, "c": 6.765}, "sites": [["Cs", "8g", 0.1679, 0.3577, 0.25], ["Cd", "4a", 0, 0, 0], ["Ge", "4c", 0, 0.7651, 0.25]], "relaxed_in": "r²SCAN", "before_relaxation": {"source": "a calculated one from the Alexandria database", "space_group": "Cmcm", "cell": {"a": 11.729, "b": 8.473, "c": 6.902}, "sites": [["Cs", "8g", 0.1695, 0.3573, 0.25], ["Cd", "4a", 0, 0, 0], ["Ge", "4c", 0, 0.7632, 0.25]]}}, "notes_on_the_results": {"notes": ["With a gap as narrow as this crystal's, r²SCAN can put the wrong valley lowest, as it does in Ge.", "The relaxed crystal is itself among the listed phases, one built by analogy with a form of Rb₂CdGe.", "No moments survive from a start with parallel spins.", "The band gap is direct, at Γ.", "In r²SCAN, a gap as narrow as this crystal's is often half the real one, or less."]}, "run_times": {"relaxation_and_ground_state": ["The learned potential PET-MAD, first guess at the structure, which DFT may not use (8 atoms): 17 s on 4 vCPUs (AMD EPYC).", "r²SCAN single point, 4 runs (8 atoms): from 8 s (36 k-points, spin-polarised) to 9 s (36 k-points, spin-polarised, light settings) on 4 vCPUs, summing to 34 s.", "r²SCAN relaxation (8 atoms, 72 k-points, 6 steps): 18 s on 4 vCPUs (AMD EPYC).", "r²SCAN relaxation (8 atoms, 144 k-points, 2 steps): 8 s on 16 vCPUs (AMD EPYC).", "r²SCAN single point with band energies (8 atoms, 72 k-points, bands at 84 k-points): 9 s on 16 vCPUs (AMD EPYC).", "r²SCAN single point with band energies (8 atoms, 72 k-points, bands at 4 k-points): 8 s on 4 vCPUs (AMD EPYC).", "Together these used 9.7 vCPU-minutes."]}}